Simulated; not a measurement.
{"formula": "Cr5Rh6Zn", "space_group": "Immm", "property": "orbital make-up of the electronic states", "method": {"name": "r²SCAN, with Löwdin's projections of the states", "program": "our DFT code", "known_error": "In our tests on 61 crystals, our DFT code and VASP agreed within 0.05 eV on a centre and 1 point on a share nine times in ten, but another choice of orbitals often changes a share by 10 to 60% of itself, and typically moves a centre by 0.1 eV, or by 0.3 for an early metal's d and 0.7 for a metal's p."}, "notes": ["Our DFT code projects the states on free atoms' orbitals, made orthogonal by Löwdin's method, and our own script averages over energy, so counts and shares are approximate.", "A shell's centre is the mean energy of the middle 80% of its filled states, over all its element's atoms, and its marks are the means around their 10% and 90% points. Its count includes its share of the bonds, so a formally empty shell has one too.", "In our tests against measurement (in arXiv:1505.05245 and arXiv:2007.11150), r²SCAN put the d states of Zn and Cd 1.6 to 3.2 eV too high.", "Energies are from the Fermi level, and states are counted down to −12 eV, or −17 for Cr 3d and Zn 3d. A shell may have gaps between its marks, so its centre is a mean and needn't be a level. Weight in a distant band can pull a mark far out, and the centre too.", "Densities of states are of both spins, and are converged to about 5%, except beside narrow peaks and in dips. Those at the Fermi level are averaged over about 0.1 eV, so beside a steep edge they take in its tail.", "The rest of the states lies in shells that aren't named, such as most elements' outer s, or in no orbital, as between the atoms. Most metals' empty p shells aren't projected on, so their neighbours' counts and shares take in part of that weight.", "The remaining notes are on the crystal's structure and ground state.", "r²SCAN puts the magnetic metals Cr, Fe and Co too low in energy beside many of their compounds, so one that has been made can seem unstable, most of all where that element is among its competing phases.", "r²SCAN can give a metal moments that are too large, or that the real one lacks, and can choose the wrong order.", "r²SCAN's large moments on Cr made several metals' volumes over 5% too large in our tests."], "values": {"filled_shells": {"Cr 3d": {"electrons_per_atom": 4.9, "centre_eV": -1.97, "lower_mark_eV": -4.3, "upper_mark_eV": -0.4}, "Rh 4d": {"electrons_per_atom": 8.4, "centre_eV": -2.75, "lower_mark_eV": -4.6, "upper_mark_eV": -0.8}, "Zn 3d": {"electrons_per_atom": 9.9, "centre_eV": -7.13, "lower_mark_eV": -7.2, "upper_mark_eV": -6.4}}, "states_at_the_fermi_level_per_eV_per_atom": 0.92, "mean_states_per_eV_per_atom_in_ranges_from_the_fermi_level": {"−1.5 to 0 eV": 1.39, "−0.3 to 0 eV": 0.99, "0 to 0.3 eV": 0.78, "0 to 1.5 eV": 0.6}, "shares_at_the_fermi_level_percent": {"Cr 3d": 42, "Rh 4d": 38, "the rest": 20}, "states_at_the_fermi_level_per_eV_per_atom_of_its_element": {"Cr 3d": 0.92, "Rh 4d": 0.7, "Zn 3d": 0.025}}, "structure": {"cell": {"a": 3.883, "b": 7.18, "c": 11.67}, "sites": [["Cr", "2a", 0, 0, 0], ["Cr", "4i", 0, 0, 0.3283], ["Cr", "4j", 0.5, 0, 0.1634], ["Rh", "4h", 0, 0.2435, 0.5], ["Rh", "8l", 0, 0.2527, 0.1662], ["Zn", "2d", 0.5, 0, 0.5]], "relaxed_in": "r²SCAN", "starting_structure": "a calculated one from the Alexandria database"}, "ground_state": {"method": "r²SCAN", "program": "our DFT code", "energy_above_hull_meV_per_atom": 34, "magnetic_order": "antiferromagnetic"}, "notes_on_the_results": {"notes": ["Within 1.5 eV of the Fermi level the density of states, per eV and atom and averaged over about 0.1 eV, is highest (1.81) at −0.70 eV. Within 1.5 eV of the Fermi level it is lowest (0.13) at the upper end of that range."]}, "run_times": {"this_property": ["Our DFT code, r²SCAN single point with density of states (24 atoms, 135 k-points, 918-point k-mesh for the density of states, spin-polarised): 2.5 min on 16 vCPUs (Intel Xeon)."]}}